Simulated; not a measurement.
{"formula": "SrGa2Si2O8", "space_group": "C2/c", "property": "infrared spectrum", "method": {"name": "r²SCAN, from the harmonic vibrations at Γ and the Born charges", "program": "dft", "known_error": "In our tests of r²SCAN on 200 measured infrared and Raman lines of 41 crystals, half of the frequencies were within 1.6% and nine in ten within 7%, soft ones worst, but no intensity was compared with a measurement."}, "notes": ["By symmetry, the optical modes are 39Ag + 39Bg, seen in Raman spectra alone; and 38Au + 37Bu, seen in infrared spectra alone.", "Only a few kinds of bond are examined in naming a mode's motion, so it may also stretch others.", "The lines are at their harmonic, transverse frequencies. Stability away from Γ wasn't calculated. Intensities are areas, averaged over directions and for a mole of the formula as it's written. A relative one has the largest as 100, and is null where symmetry forbids the line. Brackets give the direction of the field that is absorbed. Only the main shares of the kinetic energy are given.", "The remaining notes are on the crystal's structure and ground state.", "A real form can lie above another if it is made at high pressure or temperature. DFT can also misrank two forms, as r²SCAN puts rutile above anatase, and hcp Co above bcc.", "The gap in r²SCAN is typically 20 to 30% too narrow, by our tests."], "caution": "The crystal's structure or ground state is in some doubt; see the notes after the results.", "values": {"infrared_active_lines": 75, "strongest_line_cm-1": 901, "its_intensity_km_per_mol": 1500, "total_intensity_km_per_mol": 8050, "highest_polar_longitudinal_frequency_cm-1": 1101, "lines": [{"frequency_cm-1": 23, "symmetry": "Bu (⊥ b)", "relative_intensity": 0, "raman_active": false, "kinetic_energy": "Sr 43%, O 28%, Ga 20%"}, {"frequency_cm-1": 51, "symmetry": "Ag", "relative_intensity": null, "raman_active": true, "kinetic_energy": "Sr 72%, O 19%"}, {"frequency_cm-1": 52, "symmetry": "Bg", "relative_intensity": null, "raman_active": true, "kinetic_energy": "O 50%, Ga 26%"}, {"frequency_cm-1": 70, "symmetry": "Bg", "relative_intensity": null, "raman_active": true, "kinetic_energy": "Sr 54%, O 30%"}, {"frequency_cm-1": 72, "symmetry": "Au (∥ b)", "relative_intensity": 0, "raman_active": false, "kinetic_energy": "O 47%, Ga 29%"}, {"frequency_cm-1": 73, "symmetry": "Au (∥ b)", "relative_intensity": 0, "raman_active": false, "kinetic_energy": "O 64%, Sr 24%"}, {"frequency_cm-1": 77, "symmetry": "Bg", "relative_intensity": null, "raman_active": true, "kinetic_energy": "O 43%, Sr 38%"}, {"frequency_cm-1": 77, "symmetry": "Ag", "relative_intensity": null, "raman_active": true, "kinetic_energy": "Sr 66%, O 25%"}, {"frequency_cm-1": 80, "symmetry": "Au (∥ b)", "relative_intensity": 0, "raman_active": false, "kinetic_energy": "Sr 59%, O 32%"}, {"frequency_cm-1": 83, "symmetry": "Bu (⊥ b)", "relative_intensity": 5, "raman_active": false, "kinetic_energy": "Sr 66%, O 18%"}, {"frequency_cm-1": 84, "symmetry": "Ag", "relative_intensity": null, "raman_active": true, "kinetic_energy": "O 71%, Ga 20%"}, {"frequency_cm-1": 96, "symmetry": "Bg", "relative_intensity": null, "raman_active": true, "kinetic_energy": "Sr 43%, O 30%, Ga 18%"}, {"frequency_cm-1": 101, "symmetry": "Bg", "relative_intensity": null, "raman_active": true, "kinetic_energy": "Sr 53%, Ga 24%, O 21%"}, {"frequency_cm-1": 105, "symmetry": "Bu (⊥ b)", "relative_intensity": 0, "raman_active": false, "kinetic_energy": "Ga 37%, O 33%, Sr 19%"}, {"frequency_cm-1": 106, "symmetry": "Au (∥ b)", "relative_intensity": 0, "raman_active": false, "kinetic_energy": "O 62%, Ga 21%"}, {"frequency_cm-1": 106, "symmetry": "Ag", "relative_intensity": null, "raman_active": true, "kinetic_energy": "O 70%, Sr 19%"}, {"frequency_cm-1": 111, "symmetry": "Ag", "relative_intensity": null, "raman_active": true, "kinetic_energy": "O 51%, Ga 27%, Sr 16%"}, {"frequency_cm-1": 112, "symmetry": "Au (∥ b)", "relative_intensity": 3, "raman_active": false, "kinetic_energy": "Sr 63%, O 19%"}, {"frequency_cm-1": 114, "symmetry": "Bg", "relative_intensity": null, "raman_active": true, "kinetic_energy": "O 41%, Ga 32%, Sr 20%"}, {"frequency_cm-1": 119, "symmetry": "Ag", "relative_intensity": null, "raman_active": true, "kinetic_energy": "O 52%, Ga 31%"}, {"frequency_cm-1": 119, "symmetry": "Au (∥ b)", "relative_intensity": 0, "raman_active": false, "kinetic_energy": "Sr 43%, Ga 29%, O 20%"}, {"frequency_cm-1": 119, "symmetry": "Bu (⊥ b)", "relative_intensity": 0, "raman_active": false, "kinetic_energy": "Ga 37%, O 33%, Sr 21%"}, {"frequency_cm-1": 126, "symmetry": "Ag", "relative_intensity": null, "raman_active": true, "kinetic_energy": "O 37%, Ga 32%, Sr 26%"}, {"frequency_cm-1": 132, "symmetry": "Bg", "relative_intensity": null, "raman_active": true, "kinetic_energy": "O 73%"}, {"frequency_cm-1": 136, "symmetry": "Bg", "relative_intensity": null, "raman_active": true, "kinetic_energy": "O 60%, Ga 21%"}, {"frequency_cm-1": 143, "symmetry": "Ag", "relative_intensity": null, "raman_active": true, "kinetic_energy": "O 52%, Sr 20%, Ga 17%"}, {"frequency_cm-1": 143, "symmetry": "Au (∥ b)", "relative_intensity": 1, "raman_active": false, "kinetic_energy": "O 57%, Ga 20%, Sr 16%"}, {"frequency_cm-1": 145, "symmetry": "Bu (⊥ b)", "relative_intensity": 3, "raman_active": false, "kinetic_energy": "O 50%, Sr 34%"}, {"frequency_cm-1": 147, "symmetry": "Ag", "relative_intensity": null, "raman_active": true, "kinetic_energy": "O 48%, Ga 42%"}, {"frequency_cm-1": 149, "symmetry": "Au (∥ b)", "relative_intensity": 0, "raman_active": false, "kinetic_energy": "O 70%, Ga 21%"}, {"frequency_cm-1": 153, "symmetry": "Bg", "relative_intensity": null, "raman_active": true, "kinetic_energy": "Ga 50%, O 35%"}, {"frequency_cm-1": 155, "symmetry": "Bg", "relative_intensity": null, "raman_active": true, "kinetic_energy": "O 49%, Ga 31%"}, {"frequency_cm-1": 157, "symmetry": "Bu (⊥ b)", "relative_intensity": 0, "raman_active": false, "kinetic_energy": "O 52%, Ga 23%, Sr 17%"}, {"frequency_cm-1": 159, "symmetry": "Bu (⊥ b)", "relative_intensity": 2, "raman_active": false, "kinetic_energy": "O 49%, Sr 29%"}, {"frequency_cm-1": 162, "symmetry": "Au (∥ b)", "relative_intensity": 0, "raman_active": false, "kinetic_energy": "O 42%, Ga 35%, Si 16%"}, {"frequency_cm-1": 163, "symmetry": "Ag", "relative_intensity": null, "raman_active": true, "kinetic_energy": "Sr 39%, Ga 33%, O 21%"}, {"frequency_cm-1": 170, "symmetry": "Ag", "relative_intensity": null, "raman_active": true, "kinetic_energy": "O 43%, Ga 38%, Si 17%"}, {"frequency_cm-1": 176, "symmetry": "Bu (⊥ b)", "relative_intensity": 1, "raman_active": false, "kinetic_energy": "O 69%, Ga 16%"}, {"frequency_cm-1": 177, "symmetry": "Au (∥ b)", "relative_intensity": 3, "raman_active": false, "kinetic_energy": "O 51%, Ga 23%, Sr 15%"}, {"frequency_cm-1": 181, "symmetry": "Ag", "relative_intensity": null, "raman_active": true, "kinetic_energy": "Ga 63%, O 20%, Si 16%"}, {"frequency_cm-1": 190, "symmetry": "Au (∥ b)", "relative_intensity": 0, "raman_active": false, "kinetic_energy": "O 58%, Ga 20%, Si 18%"}, {"frequency_cm-1": 191, "symmetry": "Bu (⊥ b)", "relative_intensity": 5, "raman_active": false, "kinetic_energy": "O 72%, Ga 20%"}, {"frequency_cm-1": 194, "symmetry": "Bg", "relative_intensity": null, "raman_active": true, "kinetic_energy": "O 42%, Ga 32%, Sr 25%"}, {"frequency_cm-1": 199, "symmetry": "Ag", "relative_intensity": null, "raman_active": true, "kinetic_energy": "O 57%, Ga 21%, Si 19%"}, {"frequency_cm-1": 199, "symmetry": "Bg", "relative_intensity": null, "raman_active": true, "kinetic_energy": "O 61%, Ga 22%, Si 17%"}, {"frequency_cm-1": 203, "symmetry": "Bu (⊥ b)", "relative_intensity": 3, "raman_active": false, "kinetic_energy": "O 75%, Ga 23%"}, {"frequency_cm-1": 207, "symmetry": "Au (∥ b)", "relative_intensity": 1, "raman_active": false, "kinetic_energy": "O 56%, Ga 39%"}, {"frequency_cm-1": 209, "symmetry": "Bu (⊥ b)", "relative_intensity": 0, "raman_active": false, "kinetic_energy": "O 66%, Ga 22%"}, {"frequency_cm-1": 209, "symmetry": "Bg", "relative_intensity": null, "raman_active": true, "kinetic_energy": "O 68%"}, {"frequency_cm-1": 221, "symmetry": "Bg", "relative_intensity": null, "raman_active": true, "kinetic_energy": "Ga 61%, O 35%"}, {"frequency_cm-1": 222, "symmetry": "Ag", "relative_intensity": null, "raman_active": true, "kinetic_energy": "O 71%"}, {"frequency_cm-1": 227, "symmetry": "Au (∥ b)", "relative_intensity": 10, "raman_active": false, "kinetic_energy": "Ga 41%, O 40%"}, {"frequency_cm-1": 228, "symmetry": "Bu (⊥ b)", "relative_intensity": 0, "raman_active": false, "kinetic_energy": "Ga 56%, O 37%"}, {"frequency_cm-1": 231, "symmetry": "Bg", "relative_intensity": null, "raman_active": true, "kinetic_energy": "Ga 45%, O 38%, Sr 17%"}, {"frequency_cm-1": 238, "symmetry": "Bu (⊥ b)", "relative_intensity": 9, "raman_active": false, "kinetic_energy": "O 47%, Ga 44%"}, {"frequency_cm-1": 245, "symmetry": "Au (∥ b)", "relative_intensity": 1, "raman_active": false, "kinetic_energy": "Ga 48%, O 45%"}, {"frequency_cm-1": 256, "symmetry": "Ag", "relative_intensity": null, "raman_active": true, "kinetic_energy": "Ga 54%, O 32%"}, {"frequency_cm-1": 271, "symmetry": "Bu (⊥ b)", "relative_intensity": 0, "raman_active": false, "kinetic_energy": "O 78%, Ga 20%"}, {"frequency_cm-1": 277, "symmetry": "Bg", "relative_intensity": null, "raman_active": true, "kinetic_energy": "O 87%"}, {"frequency_cm-1": 280, "symmetry": "Ag", "relative_intensity": null, "raman_active": true, "kinetic_energy": "O 78%, Ga 17%"}, {"frequency_cm-1": 285, "symmetry": "Au (∥ b)", "relative_intensity": 1, "raman_active": false, "kinetic_energy": "O 69%, Ga 27%"}, {"frequency_cm-1": 292, "symmetry": "Bg", "relative_intensity": null, "raman_active": true, "kinetic_energy": "O 79%"}, {"frequency_cm-1": 300, "symmetry": "Bu (⊥ b)", "relative_intensity": 2, "raman_active": false, "kinetic_energy": "O 81%, Ga 15%"}, {"frequency_cm-1": 313, "symmetry": "Au (∥ b)", "relative_intensity": 0, "raman_active": false, "kinetic_energy": "O 89%"}, {"frequency_cm-1": 316, "symmetry": "Ag", "relative_intensity": null, "raman_active": true, "kinetic_energy": "O 70%, Ga 20%"}, {"frequency_cm-1": 318, "symmetry": "Bu (⊥ b)", "relative_intensity": 8, "raman_active": false, "kinetic_energy": "O 77%, Ga 15%"}, {"frequency_cm-1": 319, "symmetry": "Au (∥ b)", "relative_intensity": 5, "raman_active": false, "kinetic_energy": "O 70%, Ga 20%"}, {"frequency_cm-1": 321, "symmetry": "Ag", "relative_intensity": null, "raman_active": true, "kinetic_energy": "O 80%, Ga 17%"}, {"frequency_cm-1": 321, "symmetry": "Bg", "relative_intensity": null, "raman_active": true, "kinetic_energy": "O 88%"}, {"frequency_cm-1": 321, "symmetry": "Bu (⊥ b)", "relative_intensity": 2, "raman_active": false, "kinetic_energy": "O 98%"}, {"frequency_cm-1": 335, "symmetry": "Bg", "relative_intensity": null, "raman_active": true, "kinetic_energy": "O 91%"}, {"frequency_cm-1": 338, "symmetry": "Bu (⊥ b)", "relative_intensity": 3, "raman_active": false, "kinetic_energy": "O 75%"}, {"frequency_cm-1": 342, "symmetry": "Au (∥ b)", "relative_intensity": 1, "raman_active": false, "kinetic_energy": "O 72%, Ga 25%"}, {"frequency_cm-1": 343, "symmetry": "Ag", "relative_intensity": null, "raman_active": true, "kinetic_energy": "O 80%, Ga 15%"}, {"frequency_cm-1": 345, "symmetry": "Ag", "relative_intensity": null, "raman_active": true, "kinetic_energy": "O 65%, Si 25%"}, {"frequency_cm-1": 353, "symmetry": "Au (∥ b)", "relative_intensity": 0, "raman_active": false, "kinetic_energy": "O 81%"}, {"frequency_cm-1": 358, "symmetry": "Ag", "relative_intensity": null, "raman_active": true, "kinetic_energy": "O 85%"}, {"frequency_cm-1": 364, "symmetry": "Bu (⊥ b)", "relative_intensity": 3, "raman_active": false, "kinetic_energy": "O 57%, Ga 21%, Si 21%"}, {"frequency_cm-1": 366, "symmetry": "Bg", "relative_intensity": null, "raman_active": true, "kinetic_energy": "O 66%, Si 21%"}, {"frequency_cm-1": 372, "symmetry": "Au (∥ b)", "relative_intensity": 2, "raman_active": false, "kinetic_energy": "O 53%, Ga 24%, Si 22%"}, {"frequency_cm-1": 374, "symmetry": "Bg", "relative_intensity": null, "raman_active": true, "kinetic_energy": "O 58%, Ga 25%, Si 16%"}, {"frequency_cm-1": 424, "symmetry": "Bu (⊥ b)", "relative_intensity": 12, "raman_active": false, "kinetic_energy": "O 76%, Si 16%"}, {"frequency_cm-1": 428, "symmetry": "Bg", "relative_intensity": null, "raman_active": true, "kinetic_energy": "O 84%"}, {"frequency_cm-1": 434, "symmetry": "Au (∥ b)", "relative_intensity": 0, "raman_active": false, "kinetic_energy": "O 89%"}, {"frequency_cm-1": 435, "symmetry": "Ag", "relative_intensity": null, "raman_active": true, "kinetic_energy": "O 83%"}, {"frequency_cm-1": 440, "symmetry": "Bu (⊥ b)", "relative_intensity": 13, "raman_active": false, "kinetic_energy": "O 79%"}, {"frequency_cm-1": 447, "symmetry": "Bg", "relative_intensity": null, "raman_active": true, "kinetic_energy": "O 69%, Ga 20%"}, {"frequency_cm-1": 447, "symmetry": "Au (∥ b)", "relative_intensity": 0, "raman_active": false, "kinetic_energy": "O 84%"}, {"frequency_cm-1": 450, "symmetry": "Ag", "relative_intensity": null, "raman_active": true, "kinetic_energy": "O 88%"}, {"frequency_cm-1": 466, "symmetry": "Ag", "relative_intensity": null, "raman_active": true, "kinetic_energy": "O 68%, Si 22%"}, {"frequency_cm-1": 467, "symmetry": "Au (∥ b)", "relative_intensity": 8, "raman_active": false, "kinetic_energy": "O 63%, Si 25%"}, {"frequency_cm-1": 472, "symmetry": "Bu (⊥ b)", "relative_intensity": 10, "raman_active": false, "kinetic_energy": "O 63%, Ga 19%, Si 18%"}, {"frequency_cm-1": 478, "symmetry": "Bg", "relative_intensity": null, "raman_active": true, "kinetic_energy": "O 56%, Si 24%, Ga 20%"}, {"frequency_cm-1": 484, "symmetry": "Bu (⊥ b)", "relative_intensity": 2, "raman_active": false, "kinetic_energy": "O 68%, Si 20%"}, {"frequency_cm-1": 487, "symmetry": "Au (∥ b)", "relative_intensity": 6, "raman_active": false, "kinetic_energy": "O 77%, Si 20%"}, {"frequency_cm-1": 496, "symmetry": "Bg", "relative_intensity": null, "raman_active": true, "kinetic_energy": "O 86%"}, {"frequency_cm-1": 506, "symmetry": "Ag", "relative_intensity": null, "raman_active": true, "kinetic_energy": "O 94%"}, {"frequency_cm-1": 510, "symmetry": "Bu (⊥ b)", "relative_intensity": 4, "raman_active": false, "kinetic_energy": "O 64%, Si 27%"}, {"frequency_cm-1": 512, "symmetry": "Au (∥ b)", "relative_intensity": 0, "raman_active": false, "kinetic_energy": "O 69%, Si 24%"}, {"frequency_cm-1": 516, "symmetry": "Bg", "relative_intensity": null, "raman_active": true, "kinetic_energy": "O 67%, Si 25%"}, {"frequency_cm-1": 532, "symmetry": "Ag", "relative_intensity": null, "raman_active": true, "kinetic_energy": "O 63%, Si 26%"}, {"frequency_cm-1": 542, "symmetry": "Bu (⊥ b)", "relative_intensity": 3, "raman_active": false, "kinetic_energy": "O 56%, Si 27%, Ga 17%"}, {"frequency_cm-1": 543, "symmetry": "Bg", "relative_intensity": null, "raman_active": true, "kinetic_energy": "O 55%, Si 28%, Ga 17%"}, {"frequency_cm-1": 546, "symmetry": "Au (∥ b)", "relative_intensity": 6, "raman_active": false, "kinetic_energy": "O 54%, Si 23%, Ga 23%"}, {"frequency_cm-1": 558, "symmetry": "Ag", "relative_intensity": null, "raman_active": true, "kinetic_energy": "O 52%, Ga 25%, Si 23%"}, {"frequency_cm-1": 578, "symmetry": "Bg", "relative_intensity": null, "raman_active": true, "kinetic_energy": "O 54%, Si 40%"}, {"frequency_cm-1": 579, "symmetry": "Bu (⊥ b)", "relative_intensity": 10, "raman_active": false, "kinetic_energy": "O 55%, Si 38%"}, {"frequency_cm-1": 595, "symmetry": "Bu (⊥ b)", "relative_intensity": 11, "raman_active": false, "kinetic_energy": "O 55%, Si 39%"}, {"frequency_cm-1": 596, "symmetry": "Bg", "relative_intensity": null, "raman_active": true, "kinetic_energy": "O 59%, Si 32%"}, {"frequency_cm-1": 603, "symmetry": "Au (∥ b)", "relative_intensity": 1, "raman_active": false, "kinetic_energy": "O 50%, Si 38%"}, {"frequency_cm-1": 605, "symmetry": "Ag", "relative_intensity": null, "raman_active": true, "kinetic_energy": "O 49%, Si 37%"}, {"frequency_cm-1": 610, "symmetry": "Au (∥ b)", "relative_intensity": 3, "raman_active": false, "kinetic_energy": "O 55%, Si 33%"}, {"frequency_cm-1": 616, "symmetry": "Ag", "relative_intensity": null, "raman_active": true, "kinetic_energy": "O 51%, Si 34%"}, {"frequency_cm-1": 633, "symmetry": "Bu (⊥ b)", "relative_intensity": 4, "raman_active": false, "kinetic_energy": "O 60%, Si 28%"}, {"frequency_cm-1": 646, "symmetry": "Au (∥ b)", "relative_intensity": 2, "raman_active": false, "kinetic_energy": "O 63%, Si 28%"}, {"frequency_cm-1": 653, "symmetry": "Ag", "relative_intensity": null, "raman_active": true, "kinetic_energy": "O 61%, Si 27%"}, {"frequency_cm-1": 654, "symmetry": "Bg", "relative_intensity": null, "raman_active": true, "kinetic_energy": "O 62%, Si 27%"}, {"frequency_cm-1": 668, "symmetry": "Bu (⊥ b)", "relative_intensity": 10, "raman_active": false, "kinetic_energy": "O 66%, Si 24%"}, {"frequency_cm-1": 668, "symmetry": "Ag", "relative_intensity": null, "raman_active": true, "kinetic_energy": "O 65%, Si 25%"}, {"frequency_cm-1": 673, "symmetry": "Au (∥ b)", "relative_intensity": 0, "raman_active": false, "kinetic_energy": "O 69%, Si 23%"}, {"frequency_cm-1": 681, "symmetry": "Bg", "relative_intensity": null, "raman_active": true, "kinetic_energy": "O 67%, Si 21%"}, {"frequency_cm-1": 901, "symmetry": "Bu (⊥ b)", "relative_intensity": 100, "raman_active": false, "kinetic_energy": "O 71%, Si 29%", "motion": "stretches Si–O"}, {"frequency_cm-1": 902, "symmetry": "Bg", "relative_intensity": null, "raman_active": true, "kinetic_energy": "O 69%, Si 30%", "motion": "stretches Si–O"}, {"frequency_cm-1": 909, "symmetry": "Ag", "relative_intensity": null, "raman_active": true, "kinetic_energy": "O 67%, Si 33%", "motion": "stretches Si–O"}, {"frequency_cm-1": 911, "symmetry": "Au (∥ b)", "relative_intensity": 44, "raman_active": false, "kinetic_energy": "O 70%, Si 30%", "motion": "stretches Si–O"}, {"frequency_cm-1": 919, "symmetry": "Bu (⊥ b)", "relative_intensity": 5, "raman_active": false, "kinetic_energy": "O 66%, Si 34%", "motion": "stretches Si–O"}, {"frequency_cm-1": 920, "symmetry": "Bg", "relative_intensity": null, "raman_active": true, "kinetic_energy": "O 66%, Si 34%", "motion": "stretches Si–O"}, {"frequency_cm-1": 926, "symmetry": "Au (∥ b)", "relative_intensity": 50, "raman_active": false, "kinetic_energy": "O 66%, Si 34%", "motion": "stretches Si–O"}, {"frequency_cm-1": 936, "symmetry": "Ag", "relative_intensity": null, "raman_active": true, "kinetic_energy": "O 81%, Si 17%", "motion": "stretches Si–O"}, {"frequency_cm-1": 956, "symmetry": "Bu (⊥ b)", "relative_intensity": 1, "raman_active": false, "kinetic_energy": "O 95%", "motion": "stretches Si–O"}, {"frequency_cm-1": 958, "symmetry": "Bg", "relative_intensity": null, "raman_active": true, "kinetic_energy": "O 88%", "motion": "stretches Si–O"}, {"frequency_cm-1": 958, "symmetry": "Au (∥ b)", "relative_intensity": 0, "raman_active": false, "kinetic_energy": "O 80%, Si 19%", "motion": "stretches Si–O"}, {"frequency_cm-1": 959, "symmetry": "Ag", "relative_intensity": null, "raman_active": true, "kinetic_energy": "O 74%, Si 25%", "motion": "stretches Si–O"}, {"frequency_cm-1": 965, "symmetry": "Au (∥ b)", "relative_intensity": 0, "raman_active": false, "kinetic_energy": "O 88%", "motion": "stretches Si–O"}, {"frequency_cm-1": 968, "symmetry": "Bu (⊥ b)", "relative_intensity": 37, "raman_active": false, "kinetic_energy": "O 87%", "motion": "stretches Si–O"}, {"frequency_cm-1": 969, "symmetry": "Ag", "relative_intensity": null, "raman_active": true, "kinetic_energy": "O 76%, Si 24%", "motion": "stretches Si–O"}, {"frequency_cm-1": 970, "symmetry": "Bg", "relative_intensity": null, "raman_active": true, "kinetic_energy": "O 76%, Si 22%", "motion": "stretches Si–O"}, {"frequency_cm-1": 973, "symmetry": "Au (∥ b)", "relative_intensity": 9, "raman_active": false, "kinetic_energy": "O 88%", "motion": "stretches Si–O"}, {"frequency_cm-1": 975, "symmetry": "Ag", "relative_intensity": null, "raman_active": true, "kinetic_energy": "O 76%, Si 24%", "motion": "stretches Si–O"}, {"frequency_cm-1": 976, "symmetry": "Bg", "relative_intensity": null, "raman_active": true, "kinetic_energy": "O 91%", "motion": "stretches Si–O"}, {"frequency_cm-1": 979, "symmetry": "Bu (⊥ b)", "relative_intensity": 26, "raman_active": false, "kinetic_energy": "O 73%, Si 26%", "motion": "stretches Si–O"}, {"frequency_cm-1": 981, "symmetry": "Ag", "relative_intensity": null, "raman_active": true, "kinetic_energy": "O 82%, Si 18%", "motion": "stretches Si–O"}, {"frequency_cm-1": 985, "symmetry": "Au (∥ b)", "relative_intensity": 0, "raman_active": false, "kinetic_energy": "O 71%, Si 28%", "motion": "stretches Si–O"}, {"frequency_cm-1": 989, "symmetry": "Bg", "relative_intensity": null, "raman_active": true, "kinetic_energy": "O 68%, Si 31%", "motion": "stretches Si–O"}, {"frequency_cm-1": 993, "symmetry": "Ag", "relative_intensity": null, "raman_active": true, "kinetic_energy": "O 75%, Si 24%", "motion": "stretches Si–O"}, {"frequency_cm-1": 999, "symmetry": "Bu (⊥ b)", "relative_intensity": 28, "raman_active": false, "kinetic_energy": "O 69%, Si 31%", "motion": "stretches Si–O"}, {"frequency_cm-1": 1039, "symmetry": "Ag", "relative_intensity": null, "raman_active": true, "kinetic_energy": "O 69%, Si 31%", "motion": "stretches Si–O"}, {"frequency_cm-1": 1050, "symmetry": "Bu (⊥ b)", "relative_intensity": 21, "raman_active": false, "kinetic_energy": "O 71%, Si 29%", "motion": "stretches Si–O"}, {"frequency_cm-1": 1053, "symmetry": "Bg", "relative_intensity": null, "raman_active": true, "kinetic_energy": "O 71%, Si 29%", "motion": "stretches Si–O"}, {"frequency_cm-1": 1054, "symmetry": "Bu (⊥ b)", "relative_intensity": 11, "raman_active": false, "kinetic_energy": "O 70%, Si 30%", "motion": "stretches Si–O"}, {"frequency_cm-1": 1058, "symmetry": "Au (∥ b)", "relative_intensity": 0, "raman_active": false, "kinetic_energy": "O 68%, Si 32%", "motion": "stretches Si–O"}, {"frequency_cm-1": 1077, "symmetry": "Au (∥ b)", "relative_intensity": 16, "raman_active": false, "kinetic_energy": "O 67%, Si 33%", "motion": "stretches Si–O"}, {"frequency_cm-1": 1080, "symmetry": "Bg", "relative_intensity": null, "raman_active": true, "kinetic_energy": "O 66%, Si 34%", "motion": "stretches Si–O"}]}, "structure": {"cell": {"a": 13.253, "b": 13.169, "c": 8.504, "beta": 99.93}, "sites": [["Sr", "8f", 0.1842, 0.2463, 0.1993], ["Ga", "8f", 0.0799, 0.3735, 0.5242], ["Ga", "8f", 0.1301, 0.0713, 0.8804], ["Si", "8f", 0.0792, 0.1396, 0.508], ["Si", "8f", 0.1444, 0.4215, 0.9021], ["O", "8f", 0.0439, 0.1339, 0.9973], ["O", "8f", 0.059, 0.3743, 0.9977], ["O", "8f", 0.1076, 0.2503, 0.4405], ["O", "8f", 0.1189, 0.0647, 0.3795], ["O", "8f", 0.1356, 0.4568, 0.392], ["O", "8f", 0.1414, 0.1267, 0.6884], ["O", "8f", 0.1474, 0.3712, 0.729], ["O", "8f", 0.2503, 0.3751, 0.0061]], "relaxed_in": "r²SCAN", "starting_structure": "a measured one from the Crystallography Open Database"}, "ground_state": {"method": "r²SCAN", "program": "dft", "energy_above_hull_meV_per_atom": 19, "magnetic_order": "none"}, "notes_on_the_results": {"notes": ["The Born charges, as means over directions and each element's atoms, are 2.53 for Sr, 2.75 for Ga, 3.09 for Si and −1.78 for O. A line's dipole needn't follow from the mean Born charges, since their principal values run from −2.72 to −1.11 for O.", "The remaining notes are on the crystal's structure and ground state.", "The crystal lies 19 meV per atom above another structure of this formula, one from the Materials Project in space group P2_1/c."]}, "run_times": {"this_property": ["r²SCAN DFPT Γ-point phonons, permittivity and Born charges with their ground state (52 atoms, 18 k-points, further k-points of its own for the field's response): 3.8 min on 16 vCPUs (AMD EPYC)."]}}